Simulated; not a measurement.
{"formula": "La2YNi2", "space_group": "P4/mbm", "property": "Bader charges", "method": {"name": "r²SCAN, with Bader's analysis of the density", "program": "our DFT code", "known_error": "In our tests on over 100 crystals, our DFT code's and VASP's mean charges of an element differed by 0.01 e in the median, and by about 0.3 e at most, in perchlorates, where our DFT code's match a calculation with all the electrons."}, "notes": ["A Bader charge is not an oxidation state: in a salt it's usually smaller, and in an alloy it also counts how the atoms share the space.", "Our own script averages the atoms' charges, and gives any maximum of the density on a bond between two like atoms of a non-metal or metalloid to those atoms.", "Electrons between the atoms, as in an electride, count as an atom's unless the density has a maximum there."], "structure": {"cell": {"a": 7.769, "c": 3.974}, "sites": [["La", "4g", 0.1663, 0.6663, 0], ["Y", "2b", 0, 0, 0.5], ["Ni", "4h", 0.3786, 0.8786, 0.5]], "relaxed_in": "r²SCAN", "starting_structure": "a calculated one from the Alexandria database"}, "values": {"mean_charges_e": {"La": 0.98, "Y": 0.81, "Ni": -1.39}, "mean_basin_volumes_Å3": {"La": 24.8, "Y": 23.3, "Ni": 23.5}}, "ground_state": {"method": "r²SCAN", "program": "our DFT code", "energy_above_hull_meV_per_atom": 96, "magnetic_order": "none"}, "run_times": {"this_property": ["Our DFT code, r²SCAN single point with Bader charges (10 atoms, 400 k-points): 56 s on 4 vCPUs (Intel Xeon)."]}}